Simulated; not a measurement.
{"formula": "SmAsO4", "space_group": "I4_1/a", "property": "band gap", "method": {"name": "HSE06, without phonons or spin–orbit coupling", "program": "our DFT code", "known_error": "In our tests on 19 crystals other than halides to which it gave over 6 eV, HSE06 missed the measured gap, mostly an edge of absorption, by 0.65 eV on average, and was usually too narrow."}, "notes": ["Real 4f levels can lie within the gap, and absorb light below it.", "The remaining notes are on the crystal's structure and ground state.", "Sm is calculated as trivalent, with its 4f electrons held in the core, so their moment and levels are left out. Its PAW file is pslibrary's, regenerated with an added f projector that was set by agreement with VASP.", "Sm's empty 4f level may really lie below the conduction band, and narrow the gap."], "structure": {"origin_choice": 2, "cell": {"a": 5.071, "c": 11.456}, "sites": [["Sm", "4a", 0, 0.25, 0.125], ["As", "4b", 0, 0.25, 0.625], ["O", "16f", 0.1395, 0.0023, 0.703]], "relaxed_in": "r²SCAN", "starting_structure": "a calculated one from the Materials Project"}, "values": {"band_gap_eV": 6.17, "gap_type": "direct", "valence_top_at": "Γ", "conduction_bottom_at": "Γ", "least_direct_gap_eV": 6.17}, "ground_state": {"method": "r²SCAN", "program": "our DFT code", "energy_above_hull_meV_per_atom": 0, "band_gap_eV": 4.96, "magnetic_order_without_4f_moments": "none"}, "run_times": {"this_property": ["Our DFT code, HSE06 single point with band energies (12 atoms, 32 k-points, bands at 4 k-points): 42 s on 16 vCPUs (AMD EPYC)."]}}